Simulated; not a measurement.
{"formula": "IrBiP", "space_group": "P2_1/c", "property": "lattice thermal conductivity", "of": {"temperature_K": 600}, "method": {"name": "the phonons' Boltzmann equation with three-phonon, four-phonon and isotope scattering, and wave-like tunnelling between branches, on forces from r²SCAN", "program": "The DFT code, phono3py 4.13 and FourPhonon 1.3, with our own scripts for the force constants", "known_error": "In our test of r²SCAN near 300 K on 44 crystals that are bonded in three dimensions, it lay typically 13% above single crystals' measured values and 50% above polycrystals', and one in ten was off by a factor of 2."}, "notes": ["Bi and P are ordered here on sites with like surroundings, over which a real sample may mix them at random. The conductivity is the ordered model's. Scattering by disorder is left out, so the disordered alloy's may be several times lower, above all where it mixes unlike masses.", "The conductivity is a mean over directions, for the perfect lattice as it is at 0 K, whether or not that survives to this temperature.", "The force constants were fitted to the forces in 118 randomly displaced supercells, with Born charges found by perturbation theory with r²SCAN.", "The strongest bonds set the cubic forces' share, which says little of a loosely held atom.", "The carriers' medians are weighted by the heat that each mode carries, and that of the free path needn't be the product of the other two. These medians follow whichever modes still carry the heat, so more scattering can raise them.", "Branches are counted from the lowest at each wavevector.", "The phonons' mesh has 729 wavevectors, and a listed mode's share of the heat is that of all its equivalent wavevectors together. The modes nearest Γ also stand for the longer waves that the mesh misses, so their shares, and those of the lowest frequencies, depend on the mesh.", "Tunnelling between branches is in the conductivity, and is left out of the shares of the heat and of the medians.", "The grains' walls are taken to scatter every phonon. The values by axis within one grain include tunnelling.", "Wavevectors q are in the reciprocal axes of the conventional cell.", "The vibrations are calculated without spin–orbit coupling, which can shift them with such heavy atoms.", "The remaining notes are on the crystal's structure and ground state.", "Without spin–orbit coupling, the gap in r²SCAN of a compound of Pb, Bi or Po can be far wider than the real one, as it is in PbTe and Bi₂Te₃."], "values": {"conductivity_W_per_m_K": 10, "conductivity_by_axis_W_per_m_K": {"a": 9.6, "b": 11, "c": 10}, "principal_conductivities_W_per_m_K": [8.9, 11, 11], "isotopically_pure_conductivity_W_per_m_K": 10, "conductivity_in_100_nm_grains_W_per_m_K": 5.6, "conductivity_by_axis_within_one_100_nm_grain_W_per_m_K": {"a": 5.3, "b": 6.3, "c": 5.5}, "frequency_below_which_heat_is_carried_in_100_nm_grains_cm-1": {"50%": 69, "90%": 117}, "percent_of_heat_by_the_lowest_three_branches_in_100_nm_grains": 67, "lattice_thermal_diffusivity_mm2_per_s": 5.0, "isochoric_heat_capacity_MJ_per_m3_K": 2.03, "heat_carriers": {"median_free_path_nm": 64, "median_speed_km_per_s": 2.3, "median_lifetime_ps": 28, "percent_of_heat_capacity_that_carries_half_the_heat": 1.6}, "frequency_below_which_heat_is_carried_cm-1": {"50%": 58, "90%": 101}, "percent_of_heat_by_frequency_cm-1": {"0 to 20": 8, "20 to 40": 24, "40 to 60": 20, "60 to 80": 26, "80 to 100": 11, "100 to 120": 5, "120 to 140": 3, "over 140": 2}, "percent_of_heat_by_branch": {"1": 33, "2": 22, "3": 24, "4": 4, "5": 4, "6": 2, "7 to 36": 11}, "modes_that_carry_the_most_heat": [{"branch": 3, "at": "q = (1/9, 0, −1/9)", "equivalent_wavevectors": 2, "frequency_cm-1": 31, "speed_km_per_s": 4.3, "lifetime_ps": 150, "percent_of_heat": 2.5}, {"branch": 1, "at": "q = (0, 0, 1/9)", "equivalent_wavevectors": 2, "frequency_cm-1": 16, "speed_km_per_s": 2.6, "lifetime_ps": 290, "percent_of_heat": 1.7}, {"branch": 1, "at": "q = (0, 1/9, 0)", "equivalent_wavevectors": 2, "frequency_cm-1": 14, "speed_km_per_s": 2.3, "lifetime_ps": 340, "percent_of_heat": 1.6}, {"branch": 3, "at": "q = (0, 0, 1/9)", "equivalent_wavevectors": 2, "frequency_cm-1": 29, "speed_km_per_s": 4.6, "lifetime_ps": 78, "percent_of_heat": 1.5}, {"branch": 1, "at": "q = (1/9, 0, 0)", "equivalent_wavevectors": 2, "frequency_cm-1": 14, "speed_km_per_s": 2.3, "lifetime_ps": 300, "percent_of_heat": 1.4}, {"branch": 3, "at": "q = (0, 1/9, 1/9)", "equivalent_wavevectors": 4, "frequency_cm-1": 40, "speed_km_per_s": 4.5, "lifetime_ps": 41, "percent_of_heat": 1.3}, {"branch": 1, "at": "q = (0, 1/9, 1/9)", "equivalent_wavevectors": 4, "frequency_cm-1": 22, "speed_km_per_s": 2.8, "lifetime_ps": 100, "percent_of_heat": 1.2}, {"branch": 3, "at": "q = (1/9, 1/9, 0)", "equivalent_wavevectors": 4, "frequency_cm-1": 38, "speed_km_per_s": 4.4, "lifetime_ps": 38, "percent_of_heat": 1.1}], "heat_capacity_weighted_anharmonic_linewidth_percent_of_frequency": 1.1, "cubic_forces_at_classical_thermal_displacements_percent_of_harmonic": 19, "four_phonon_percent_of_heat_carrying_phonons_scattering": 7, "tunnelling_percent_of_conductivity": 1}, "structure": {"cell": {"a": 6.415, "b": 6.31, "c": 6.387, "beta": 112.63}, "sites": [["Ir", "4e", 0.1953, 0.0253, 0.2001], ["Bi", "4e", 0.3444, 0.6243, 0.1426], ["P", "4e", 0.1435, 0.14, 0.8321]], "relaxed_in": "r²SCAN", "starting_structure": "a calculated one from the Open Quantum Materials Database"}, "ground_state": {"method": "r²SCAN", "program": "dft", "energy_above_hull_meV_per_atom": 9, "magnetic_order": "none"}, "notes_on_the_results": {"notes": ["The direction of the lowest principal value lies 18° from the normal to b and c.", "The conductivity would be 9% higher without four-phonon scattering, and 2% lower in the relaxation-time approximation.", "Our own correction for the longest sound waves, which phono3py's mesh samples poorly, gives 10% of the conductivity.", "By the fitted force constants, the lowest optical mode at Γ is 75 cm⁻¹, with 79% of its kinetic energy on Bi and 16% on Ir; and the lowest mode of the waves that double the cell, at q = (1/2, 0, 0), is 50 cm⁻¹, moving the atoms mostly along c, with 47% of its kinetic energy on Bi and 45% on Ir. A mode can be low because its atoms are heavy, so these shares needn't show which atom is held most loosely.", "A separate calculation of its harmonic spectrum, by frozen waves, found no imaginary mode at its own wavevectors."]}, "run_times": {"this_property": ["Drawing of randomly displaced supercells: 1 s on 4 vCPUs (AMD EPYC).", "r²SCAN single point, 122 runs: from 9 s (36 atoms, 3×3×3 k-mesh) to 1.9 min (60 atoms, 72 k-points) on 16 vCPUs, summing to 63 min.", "r²SCAN DFPT permittivity and Born charges with their ground state (12 atoms, 180 k-points, 640-point k-mesh for the density and further k-points of its own for the field's response): 90 s on 16 vCPUs (AMD EPYC).", "phono3py and FourPhonon, phonon Boltzmann transport with three-phonon scattering and randomly sampled four-phonon processes, after a fit of force constants to given forces (12 atoms, 729 three-phonon q-points): 7.5 min on 16 vCPUs (AMD EPYC).", "Together these used 19 vCPU-hours."]}}